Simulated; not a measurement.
{"formula": "Ti5NiSn2", "space_group": "Pm", "property": "Bader charges", "method": {"name": "r²SCAN, with Bader's analysis of the density", "program": "our DFT code", "known_error": "In our tests on over 100 crystals, our DFT code's and VASP's mean charges of an element differed by 0.01 e in the median, and by about 0.3 e at most, in perchlorates, where our DFT code's match a calculation with all the electrons."}, "notes": ["Sites are numbered by element in the order of the structure's list, and are given only where an element's atoms differ by 0.05 e or more.", "A Bader charge is not an oxidation state: in a salt it's usually smaller, and in an alloy it also counts how the atoms share the space.", "Our own script averages the atoms' charges, and gives any maximum of the density on a bond between two like atoms of a non-metal or metalloid to those atoms.", "Electrons between the atoms, as in an electride, count as an atom's unless the density has a maximum there.", "The values leave out spin–orbit coupling.", "The remaining notes are on the crystal's structure and ground state.", "r²SCAN can give a metal moments that are too large, or that the real one lacks, and can choose the wrong order."], "caution": "The crystal's structure or ground state is in some doubt; see the notes after the results.", "values": {"mean_charges_e": {"Ti": 0.72, "Ni": -0.89, "Sn": -1.36}, "charges_of_unlike_sites_e": {"Ti1": 0.81, "Ti2": 0.84, "Ti3": 0.51, "Ti4": 0.77, "Ti5": 0.68, "Sn1": -1.33, "Sn2": -1.39}, "mean_basin_volumes_Å3": {"Ti": 13.4, "Ni": 17.5, "Sn": 26.5}}, "structure": {"cell": {"a": 5.672, "b": 4.618, "c": 5.86, "beta": 116.26}, "sites": [["Ti", "1a", 0, 0, 0], ["Ti", "1a", 0.0374, 0, 0.4831], ["Ti", "1a", 0.5182, 0, 0.5109], ["Ti", "1b", 0.2994, 0.5, 0.2313], ["Ti", "1b", 0.3665, 0.5, 0.7166], ["Ni", "1b", 0.8265, 0.5, 0.2117], ["Sn", "1a", 0.5146, 0, 0.0272], ["Sn", "1b", 0.8485, 0.5, 0.6801]], "relaxed_in": "r²SCAN", "starting_structure": "a calculated one from the Open Quantum Materials Database"}, "ground_state": {"method": "r²SCAN", "program": "our DFT code", "energy_above_hull_meV_per_atom": 96, "magnetic_order": "antiferromagnetic"}, "notes_on_the_results": {"notes": ["The remaining notes are on the crystal's structure and ground state.", "The crystal's relaxation began in space group Amm2 with 8 atoms in the primitive cell, and didn't keep that symmetry.", "Against the structure on which the magnetic orders were first compared, the lowest one's relaxation strains the crystal by up to 4.4% and shifts atoms by up to 0.29 Å."]}, "run_times": {"this_property": ["Our DFT code, r²SCAN single point with Bader charges (16 atoms, 384 k-points, spin-polarised): 7.0 min on 16 vCPUs (Intel Xeon)."]}}